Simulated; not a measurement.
{"formula": "SrSi2O5", "space_group": "Cmce", "property": "large polarons", "method": {"name": "r²SCAN, by Fröhlich's model and Feynman's solution of it, from the band masses, the Born charges and the vibrations at Γ", "program": "dft", "known_error": "In our tests on six simple semiconductors and halides, the electrons' coupling lay within 20% of the value that follows from measurements in five (listed by Devreese, arXiv:cond-mat/0004497) and was half of it in CuCl (whose measured phonon we took from memory), and holes, edges of d or f bands and compounds of Pb, Bi or Po weren't tested."}, "notes": ["Masses are in electron masses, at the polar phonons' energy from each band edge, and α is the Fröhlich coupling. The model leaves out short-range forces, which can trap a carrier whatever its α.", "The remaining notes are on the crystal's structure and ground state.", "The gap in r²SCAN is typically 20 to 30% too narrow, by our tests."], "caution": "The crystal's structure or ground state is in some doubt; see the notes after the results.", "values": {"electron_frohlich_coupling": 2.33, "electron_polaron_binding_meV": 164, "electron_polaron_mass_m_e": 0.72, "hole_frohlich_coupling": null, "hole_polaron_binding_meV": null, "hole_polaron_mass_m_e": null, "mean_longitudinal_polar_phonon_meV": 69}, "structure": {"cell": {"a": 5.242, "b": 9.291, "c": 13.469}, "sites": [["Sr", "8f", 0, 0.1592, 0.0836], ["Si", "8f", 0, 0.0079, 0.6381], ["Si", "8f", 0, 0.1763, 0.8172], ["O", "8e", 0.25, 0.2516, 0.25], ["O", "8f", 0, 0.0143, 0.757], ["O", "8f", 0, 0.1627, 0.3977], ["O", "16g", 0.2455, 0.0923, 0.9065]], "relaxed_in": "r²SCAN", "starting_structure": "a measured one from the Crystallography Open Database"}, "ground_state": {"method": "r²SCAN", "program": "dft", "energy_above_hull_meV_per_atom": 117, "magnetic_order": "none"}, "notes_on_the_results": {"notes": ["ε∞ is 3.19 and ε₀ is 12.4, and 1/ε∞ − 1/ε₀, as a mean over directions, is 0.231. The longitudinal polar modes that screen most lie between 23 and 134 meV. One mean stands for them only roughly.", "Electrons, at Γ: the conductivity mass is 0.45, and α uses ⟨√m⟩² = 0.45. Summed over the polar modes, α is 2.33, and with a mean phonon of 68 meV the length √(ħ/2mω) is 11.1 Å. The polaron is bound by 164 meV, and its mass is 0.72.", "Holes, at Γ: by our interpolation, one of their bands is flat, or curves the other way, in some direction, so no mass is given, and the model isn't applied.", "Each band within 0.12 eV of an edge is calculated out to 0.4 Å⁻¹ from it, and interpolated smoothly between the calculated directions. The conductivity mass is from the carriers' mean squared speed in those bands, by Boltzmann's weights. Their kT is set to two fifths of the phonons' energy, so that a parabolic band's current would be carried at that energy.", "For the coupling and the range of masses, a band is taken as a parabola in each direction, which understates α and the polaron's mass where it flattens further out. Where it doesn't reach the phonons' energy, the parabola is fitted where it comes nearest to that, and is rough. In the coupling, a split-off band counts by its Boltzmann factor at 300 K, or is left out if it's over 0.04 eV away and flat in some direction. A polaron's mass is the conductivity mass times the factor that Feynman's whole solution gives for the ellipsoid that best fits its band.", "The remaining notes are on the crystal's structure and ground state.", "Learned potentials relaxed some other structures of this formula and put them higher, and DFT didn't calculate them, so one may still be lower."]}, "run_times": {"this_property": ["r²SCAN DFPT Γ-point phonons, permittivity and Born charges with their ground state (32 atoms, 30 k-points): 11 min on 16 vCPUs (AMD EPYC).", "r²SCAN single point with band energies (32 atoms, 30 k-points, bands at 56 k-points): 20 s on 16 vCPUs (AMD EPYC).", "r²SCAN single point with band energies (32 atoms, 30 k-points, bands at 169 k-points): 6.0 min on 4 vCPUs (Intel Xeon).", "Together these used 3.4 vCPU-hours."]}}